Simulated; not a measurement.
{"formula": "GaAlSn", "space_group": "F-43m", "property": "band gap", "method": {"name": "HSE06, without phonons or spin–orbit coupling, but for the values that name the coupling", "program": "dft", "known_error": "In our tests HSE06 closed several narrow gaps, of up to 0.3 eV, and an optical one of 0.75 eV. A zero can also be false where the real crystal has a lower symmetry."}, "notes": ["The remaining notes are on the crystal's structure and ground state.", "r²SCAN puts grey tin, the reference for Sn, about 0.1 eV per atom too far below white tin, the metal (against the real difference in Mehl et al., arXiv:2010.07168). So a metal's formation energy can be about 0.1 eV too high for each Sn atom, as our fit to measured intermetallics also finds, with a wide scatter. That changes its energy above the hull only where elemental Sn is a competing phase."], "caution": "The crystal's structure or ground state is in some doubt; see the notes after the results.", "structure": {"cell": {"a": 6.522}, "sites": [["Ga", "4a", 0, 0, 0], ["Al", "4c", 0.25, 0.25, 0.25], ["Sn", "4b", 0.5, 0.5, 0.5]], "relaxed_in": "r²SCAN", "starting_structure": "a calculated one from the Alexandria database"}, "values": {"band_gap_eV": 0.0, "band_gap_with_spin_orbit_eV": 0.0}, "ground_state": {"method": "r²SCAN", "program": "dft", "energy_above_hull_meV_per_atom": 139, "band_gap_eV": 0.0, "band_gap_with_spin_orbit_eV": 0.0, "magnetic_order": "none"}, "notes_on_the_results": {"notes": ["The valence and conduction bands overlap, by at least 0.06 eV.", "When HSE06 is made self-consistent with spin–orbit coupling, any gap is still under 0.05 eV.", "The remaining notes are on the crystal's structure and ground state.", "The ground state's bands, in r²SCAN, touch or overlap only slightly, and that functional can close a real gap."]}, "run_times": {"this_property": ["HSE06 single point with band energies (3 atoms, 6×6×6 k-mesh, bands at 10 k-points): 9 s on 16 vCPUs (AMD EPYC).", "HSE06+SOC single point with band energies (3 atoms, 6×6×6 k-mesh, bands at 3 k-points): 53 s on 16 vCPUs (AMD EPYC).", "Together these used 17 vCPU-minutes."]}}